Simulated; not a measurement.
{"formula": "V4O5F7", "space_group": "P1", "property": "relaxed structure and formation energy", "method": {"name": "r²SCAN+U (U = 1 eV on V)", "program": "dft", "known_error": "On oxides and halides with a U in our tests, it missed measured formation enthalpies by 0.03 eV per atom and volumes by 1% on average. Its competing phases and elements may have used any of our builds. Put on one zero, their energies agreed within 0.13 meV per atom in nine of ten, but about one magnetic run in fifty ended in another state."}, "notes": ["The hull is built from a list of measured and predicted phases of these elements, in the same method. Most of those were relaxed by a learned potential and then loosely by DFT, which in a few left the potential's cell as it was.", "The energies of the metals with a U, and of O₂, F₂ and Cl₂, each have a shift that is fitted to measured formation enthalpies.", "In our tests on fluorides of Cr and Co, the method favoured the metal's higher valence by about 0.2 eV per metal atom, which bears on the energy above the hull.", "A label such as V1 counts that element's sites, in the structure's order.", "The formation energy is relative to V's fitted energy, O₂'s fitted energy and F₂'s fitted energy.", "Its gap is called direct or indirect in the zone of the magnetic cell, which is twice as large as the crystal's primitive cell and folds its bands.", "In our tests on five chlorides and bromides, the gap in r²SCAN with a U was up to 1.5 eV too narrow. We have tested no fluoride, whose gap may be several eV too narrow.", "r²SCAN+U can choose the wrong magnetic order, or give one to a crystal that really has none.", "A U can give moments to a compound with one d electron that really has none, as it does the metal SrVO₃, and VO₂, whose ions really pair."], "caution": "Some of these results are doubtful; see the notes after them.", "values": {"formation_energy_eV_per_atom": -2.752, "energy_above_hull_meV_per_atom": 25, "band_gap_eV": 1.42, "gap_is_direct": false, "least_direct_gap_eV": 1.46, "density_g_per_cm3": 3.52, "volume_Å3_per_atom": 12.29, "magnetic_order": "antiferromagnetic", "kind_of_order_is_decided_in_this_method": false, "net_moment_μB_per_formula_unit": 0.0, "dimensions_of_bonding": 3, "is_polar": true, "nearest_neighbours_Å": {"V–O": 1.6, "V–F": 1.89}, "neighbours": {"V1": "3 O (1 at 1.61, 1 at 1.68 and 1 at 2.20 Å, the nearest two 104° apart) and 3 F (1 at 1.89, 1 at 1.92 and 1 at 2.01 Å) [VO₃F₃ octahedron, uneven bonds, angles 77 to 104°]", "V2 and V4": "2 O (1 at 1.60 to 1.61 and 1 at 2.19 Å) and 4 F at 1.92 to 1.95 Å [VO₂F₄ octahedron, uneven bonds, angles 80 to 101°]", "V3": "3 O (1 at 1.61, 1 at 1.91 and 1 at 2.18 Å) and 3 F (1 at 1.93, 1 at 1.96 and 1 at 1.97 Å) [VO₃F₃ octahedron, uneven bonds, angles 79 to 101°]", "O1, O3, O4 and O5": "2 V (1 at 1.60 to 1.61 and 1 at 2.18 to 2.20 Å) (151 to 156° apart)", "O2": "2 V at 1.68 and 1.91 Å (156° apart)", "F1, F2, F3, F4, F5, F6 and F7": "2 V at 1.89 to 2.01 Å (142 to 153° apart)"}, "shortest_distances_of_other_pairs_Å": {"V–V": 3.51}, "lowest_mixture_of_other_formulas": [{"formula": "VOF2", "space_group": "Cc", "share_of_atoms": 0.75, "formation_energy_eV_per_atom": -2.88, "structure_is_from": "our own calculations"}, {"formula": "VO2F", "space_group": "Cc", "share_of_atoms": 0.25, "formation_energy_eV_per_atom": -2.469, "structure_is_from": "the Materials Project"}], "energy_above_that_mixture_meV_per_atom": 25}, "structure": {"cell": {"a": 5.074, "b": 5.25, "c": 7.391, "alpha": 92.66, "beta": 89.9, "gamma": 90.77}, "sites": [["V", "1a", 0, 0, 0], ["V", "1a", 0.0219, 0.9692, 0.4971], ["V", "1a", 0.4785, 0.4702, 0.9218], ["V", "1a", 0.5227, 0.4709, 0.4191], ["O", "1a", 0.0878, 0.9631, 0.7088], ["O", "1a", 0.1995, 0.2571, 0.0028], ["O", "1a", 0.4209, 0.4659, 0.7077], ["O", "1a", 0.5906, 0.4742, 0.2068], ["O", "1a", 0.9189, 0.9763, 0.2095], ["F", "1a", 0.1939, 0.6579, 0.4117], ["F", "1a", 0.2904, 0.7705, 0.0051], ["F", "1a", 0.3239, 0.1543, 0.4112], ["F", "1a", 0.6905, 0.7844, 0.5041], ["F", "1a", 0.7003, 0.1644, 0.9136], ["F", "1a", 0.7983, 0.6826, 0.9183], ["F", "1a", 0.8222, 0.2843, 0.504]], "relaxed_in": "r²SCAN+U (U = 1 eV on V)", "before_relaxation": {"source": "a calculated one from the Materials Project", "space_group": "P1", "cell": {"a": 5.252, "b": 5.401, "c": 7.438, "alpha": 92.23, "beta": 90.04, "gamma": 90.65}, "sites": [["V", "1a", 0, 0, 0], ["V", "1a", 0.0005, 0.9664, 0.4965], ["V", "1a", 0.4806, 0.473, 0.9363], ["V", "1a", 0.5008, 0.4683, 0.4348], ["O", "1a", 0.0647, 0.9621, 0.7153], ["O", "1a", 0.1973, 0.2513, 0.0064], ["O", "1a", 0.4195, 0.4674, 0.7156], ["O", "1a", 0.5644, 0.4712, 0.2146], ["O", "1a", 0.9177, 0.9734, 0.2155], ["F", "1a", 0.1819, 0.6599, 0.4224], ["F", "1a", 0.2813, 0.7692, 0.0084], ["F", "1a", 0.2984, 0.1603, 0.4223], ["F", "1a", 0.6792, 0.7768, 0.5074], ["F", "1a", 0.7027, 0.1718, 0.9235], ["F", "1a", 0.7893, 0.6844, 0.9287], ["F", "1a", 0.7964, 0.2738, 0.5082]]}}, "notes_on_the_results": {"notes": ["DFT reaches this structure both by itself and after a learned potential has taken the relaxation's first steps. No distortion of lower symmetry was looked for, except any that an order of spins or orbitals brings, so the crystal may be unstable against one.", "Through their 3 O and 3 F, V1 and V3 each share corners with 6 V (V–O/F–V 148 to 156°). Through their 2 O and 4 F, V2 and V4 each share corners with 6 V (V–F/O–V 142 to 156°).", "The strongest bonds, judged by their lengths, form a three-dimensional network, which would be layers without the V–O bonds of 2.19 Å or more.", "Another structure of this formula, one from the Materials Project in space group P1 too but with its atoms arranged differently, lies 20 meV per atom below the crystal. That structure has a formation energy of −2.772 eV per atom and 12.3 Å³ per atom, and is listed with 16 atoms in its primitive cell. On its own mesh of k-points, that structure's gap is 0.9 eV in r²SCAN+U (a full calculation may find another magnetic order, and a gap that differs by about 1 eV).", "The magnetic order is undecided, since the lowest states are too close to rank with confidence.", "Occupations of the d shells' natural orbitals, out of 1 for each spin, with U = 1 eV on V: V1, majority 0.40, 0.37, 0.34, 0.29, 0.26 and minority 0.37, 0.33, 0.28, 0.26, 0.21; V2, majority 0.98, 0.35, 0.30, 0.28, 0.19 and minority 0.31, 0.22 × 2, 0.18, 0.07; V3, majority 0.93, 0.36, 0.30, 0.29, 0.20 and minority 0.31, 0.23, 0.22, 0.20, 0.08; V4, majority 0.98, 0.35, 0.29, 0.28, 0.19 and minority 0.31, 0.22, 0.21, 0.18, 0.08.", "The electrons with a U may settle in several states, and this is the lowest that a search found in this cell."]}, "run_times": {"relaxation_and_ground_state": ["The learned potential PET-OMat, first guess at the structure, which DFT may not use (16 atoms): 8 s on 4 vCPUs (Intel Xeon).", "r²SCAN+U single point, 38 runs (spin-polarised): from 7 s (16 atoms, 48 k-points) to 49 s (32 atoms, 96 k-points) on 16 vCPUs, summing to 10 min.", "r²SCAN+U single point, 6 runs (16 atoms, light settings): from 12 s (36 k-points) to 19 s (36 k-points, spin-polarised) on 4 vCPUs (AMD EPYC), summing to 1.7 min.", "r²SCAN+U search for the lowest filling of the orbitals, 3 runs (spin-polarised, light settings): from 43 s (32 atoms, 8 k-points) to 48 s (16 atoms, 12 k-points) on 4 vCPUs (AMD EPYC), summing to 2.3 min.", "r²SCAN+U relaxation, 2 runs (16 atoms, spin-polarised): 23 s (48 k-points, 7 steps) and 53 s (96 k-points, 9 steps) on 16 vCPUs (AMD EPYC).", "r²SCAN+U single point with band energies, 2 runs (32 atoms, 96 k-points, spin-polarised): 51 s (bands at 28 k-points) and 80 s (bands at 69 k-points) on 16 vCPUs (AMD EPYC).", "Together these used 4.0 vCPU-hours."]}}